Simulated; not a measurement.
{"formula": "Ra(OH)Cl·2H2O", "space_group": "P4/nmm", "property": "band gap", "method": {"name": "HSE06, without phonons or spin–orbit coupling, but for the values that name the coupling", "program": "dft"}, "notes": ["The change that spin–orbit coupling makes to the gap is from HSE06 made self-consistent with it.", "The remaining notes are on the crystal's structure and ground state.", "Nearly all the compounds of Ra from which the hull is built are copies of like elements' compounds, so a missing competing phase is likelier than usual."], "structure": {"origin_choice": 2, "cell": {"a": 4.562, "c": 11.499}, "sites": [["Ra", "2c", 0.25, 0.25, 0.1852], ["O", "2c", 0.25, 0.25, 0.561], ["O", "4f", 0.75, 0.25, 0.3315], ["H", "2c", 0.25, 0.25, 0.4774], ["H", "8i", 0.25, 0.5709, 0.6171], ["Cl", "2c", 0.25, 0.25, 0.9002]], "relaxed_in": "r²SCAN+rVV10", "starting_structure": "a guess, made by putting other elements into another crystal's structure, with its cell estimated from like compounds, by learned potentials and a fit to DFT's volumes"}, "values": {"band_gap_eV": 6.34, "gap_type": "direct", "valence_top_at": "Γ", "conduction_bottom_at": "Γ", "least_direct_gap_eV": 6.34, "band_gap_with_spin_orbit_eV": 6.33, "least_direct_gap_with_spin_orbit_eV": 6.33}, "ground_state": {"method": "r²SCAN+rVV10", "program": "dft", "energy_above_hull_meV_per_atom": 0, "band_gap_eV": 5.28, "band_gap_with_spin_orbit_eV": 5.28, "magnetic_order": "none"}, "notes_on_the_results": {"on_the_method": {"known_error": "In our tests on 19 crystals other than halides to which it gave over 6 eV, HSE06 missed the measured gap, mostly an edge of absorption, by 0.65 eV on average, and was usually too narrow."}}, "run_times": {"this_property": ["HSE06 single point, 2 runs (20 atoms): 7 s (16 k-points) and 8 s (32 k-points) on 16 vCPUs.", "HSE06+SOC single point (20 atoms, 16 k-points): 52 s on 32 vCPUs (AMD EPYC).", "Together these used 32 vCPU-minutes."]}}